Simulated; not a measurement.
{"material": "amorphous SiO₂/largely crystalline HfO₂ with an oxide layer of La, at 10.9×10¹⁴ cations/cm²", "family": "thinner and thicker dipole layers between amorphous silica and largely crystalline hafnia", "design": {"dopant": "La", "codopant": null, "share": 50, "cations": 12}, "added_cations_1e14_per_cm2": {"La": 10.88}, "method": "Learned potentials made this structure. NEP89 quenched the two films, and PET-MAD relaxed them, and then, with every mass set to 25 u, melted the middle of the stack at 5000 K, held it at 3200 K for 4.5 ps, cooled it to 1400 K in 9 ps and then to 100 K, and relaxed it. r²SCAN at 500 eV (PAW, Γ point, dipole correction) then relaxed it for up to 12 steps, towards 0.12 eV/Å. Atoms tagged 0 stayed where the potentials put them, and those tagged 2 moved as one body. The undoped stacks' and crystalline oxides' values were calculated beforehand in the DFT code, with the same PAW files. A threshold shift is the vacuum step of a blank, which is the same stack with a layer of HfO₂, less this stack's. The blank's layer has as many cations as this one. What HSE06 adds to the blank is taken from a blank with eight. No cell was tested for whether bonds still join the silica to the hafnia.", "check_against_measurements": "At this dose the method failed its check. With La, Al and Y, mean shifts from the blank were 0.37 V off, where predicting no shift gives 0.29, though the three came out in the measured order. From the stack with no layer, which wasn't the check's zero, they were 0.20 V off. The measured values were interpolated or scaled from other doses, and the other elements and quantities are unchecked at this one. Measured with La alone, in other stacks: −55 mV for each 10¹⁴/cm² (Suarez-Segovia et al., IEEE Electron Device Letters), and −0.35 V from a cap of unknown dose (Sato et al., VLSI Symposium 2008).", "limits": "There is no silicon channel, gate metal or fixed charge, and the layer was put at the interface by hand. The potentials have no explicit long-range electrostatics. PET-MAD's energies favour large dipoles more than r²SCAN's do, so it probably exaggerates differences between layers. The slab's free faces can set its gap. The melt's height is fixed by an assumed volume for each oxide, which the added thickness mostly repeats.", "note": "This is one small glass. Its step scatters from glass to glass by 0.6 to 1.2 V, depending on the layer, so only the mean of many is a prediction. A state's shares are as the DFT code divides it among the atoms, and another division would give other shares.", "zero_of_the_shifts": "The blank only adds HfO₂ to HfO₂, which should shift nothing, yet its vacuum step lies 0.41 ± 0.05 V from that of the stack with no layer, for an unknown cause. So the zero of these shifts is unsure by about that much, and those from the blank were mostly more negative than the measured ones.", "threshold_shift_of_all_cells_V": {"mean": -0.911, "standard_error": 0.063, "cells": 128, "mean_from_the_stack_with_no_layer": -0.501}, "r2SCAN": {"vacuum_step_hafnia_less_silica_eV": -1.154, "slab_gap_eV": 4.554, "highest_filled_state_shares": {"O": 0.95, "Si": 0.0, "Hf": 0.04, "La": 0.01}, "lowest_empty_state_shares": {"O": 0.4, "Si": 0.0, "Hf": 0.6, "La": 0.01}, "threshold_shift_V": -0.822, "largest_force_left_eV_per_angstrom": 0.12, "dopants": {"La": {"effective_coordination_number": 5.66, "oxygen_bond_angstrom": 2.446, "share_of_its_oxygens_on_Si": 0.47, "share_of_its_oxygens_on_Hf": 0.49}}, "Si_O_Si_bridges": 40, "oxygens_on_one_Si": 16, "O_O_bonds": 0}, "structure_from_the_learned_potentials": {"cell_angstrom": [10.5, 10.5, 31.0], "elements": "O O Si O Si O O O O O Si Si O O O O O O O Si O O Si O O O O O Si O O O O Si O Si O Si O O Si O O O Si O O O Si O Si Si Si Si Si O O O O O O O O O Si Si Si Si O Si O Si Hf O O O Hf Hf O O O O O O Hf Hf O O O O O O O O O O O O O O O Hf Hf O O Hf Hf O O Hf Hf O O O Hf O O Hf Hf Hf O Hf O O O O O Hf O O Hf Hf O Hf O O O O Hf Hf O O Hf Hf O O O O O O O La La La La La La La O O O La La O La O La O O O La O O O", "tags": "000100110111100000111011001101010000010101100100101111111100111110000000112212212121222121111221222222112111122221221122112121122211211112121112111111111111111111111111111111", "positions_angstrom": [[3.497, 2.172, 6.212], [4.709, 10.22, 8.538], [0.591, 2.062, 8.573], [7.608, 2.642, 9.379], [2.102, 1.363, 6.222], [1.678, 7.81, 5.114], [0.722, 2.293, 10.178], [6.531, 2.152, 12.969], [9.574, 1.588, 8.23], [0.23, 1.774, 12.793], [6.873, 4.058, 9.718], [9.068, 5.233, 11.364], [5.665, 3.568, 10.703], [1.025, 2.388, 5.556], [9.637, 4.157, 6.304], [4.038, 8.484, 5.766], [7.383, 0.137, 8.181], [5.687, 0.768, 6.372], [4.33, 8.114, 11.023], [5.535, 2.262, 11.734], [9.999, 6.04, 10.278], [10.448, 8.305, 8.847], [4.492, 0.991, 9.511], [7.612, 5.174, 10.635], [1.365, 6.654, 7.494], [8.922, 6.267, 7.925], [8.385, 8.12, 10.181], [2.273, 7.737, 9.752], [2.509, 8.99, 5.872], [9.613, 3.413, 14.426], [2.26, 10.498, 5.346], [2.467, 9.489, 12.679], [4.19, 7.248, 8.142], [8.236, 1.189, 9.049], [9.948, 6.637, 5.579], [6.011, 10.142, 7.513], [7.526, 5.428, 5.885], [3.81, 7.185, 9.749], [5.747, 3.474, 6.286], [10.347, 1.011, 15.194], [4.978, 2.168, 6.826], [0.408, 8.367, 14.068], [0.015, 9.023, 11.497], [4.911, 2.234, 8.469], [9.001, 5.64, 6.433], [8.216, 9.484, 12.598], [5.216, 6.1, 6.246], [1.629, 1.094, 7.77], [1.084, 8.553, 12.611], [0.963, 3.523, 7.933], [3.509, 8.168, 12.438], [9.371, 7.152, 9.254], [0.325, 2.321, 14.385], [4.015, 1.463, 17.109], [8.92, 9.381, 11.137], [3.972, 5.673, 10.154], [4.434, 7.914, 13.689], [4.291, 0.948, 15.595], [6.573, 4.87, 8.339], [2.074, 9.091, 7.424], [9.363, 3.628, 11.437], [3.103, 1.402, 10.082], [1.348, 4.054, 12.053], [9.232, 5.903, 12.815], [0.281, 2.907, 11.632], [6.244, 4.941, 6.732], [4.938, 7.596, 6.774], [1.471, 7.997, 8.42], [6.199, 8.6, 7.046], [1.042, 6.544, 5.895], [1.518, 5.007, 5.611], [0.704, 3.779, 6.331], [7.985, 6.337, 20.427], [3.598, 7.647, 20.745], [6.394, 6.454, 24.071], [9.894, 3.931, 23.881], [6.31, 3.644, 21.768], [8.144, 5.339, 24.363], [8.14, 9.218, 25.817], [6.227, 7.42, 20.561], [6.394, 3.93, 23.879], [8.073, 5.182, 22.206], [2.893, 6.454, 24.073], [8.467, 1.388, 18.526], [4.643, 5.34, 24.363], [1.142, 0.091, 24.349], [8.147, 6.779, 25.883], [6.328, 2.144, 20.272], [9.893, 1.211, 24.063], [4.872, 0.952, 18.379], [6.885, 10.091, 20.045], [0.454, 3.685, 17.982], [4.593, 2.51, 21.999], [4.641, 9.219, 25.821], [4.644, 6.778, 25.886], [1.138, 4.612, 22.174], [6.391, 9.182, 23.868], [4.642, 3.965, 25.832], [9.894, 6.457, 24.061], [4.641, 1.523, 25.878], [9.894, 9.185, 23.866], [6.394, 7.929, 25.454], [2.97, 3.808, 21.68], [4.707, 10.146, 22.01], [2.893, 9.18, 23.867], [9.901, 5.413, 17.959], [9.765, 3.898, 21.726], [10.119, 2.232, 20.753], [8.056, 2.662, 22.023], [1.142, 5.339, 24.362], [9.894, 7.927, 25.448], [1.144, 3.965, 25.834], [1.143, 1.523, 25.88], [6.435, 4.855, 20.038], [2.893, 7.928, 25.454], [2.892, 1.206, 24.062], [3.115, 4.856, 19.994], [8.164, 4.552, 15.353], [9.893, 2.673, 25.461], [6.393, 2.672, 25.46], [2.761, 2.292, 20.291], [10.055, 9.155, 21.74], [8.142, 3.965, 25.836], [9.774, 5.853, 15.754], [2.892, 3.93, 23.878], [8.438, 7.888, 21.641], [3.295, 5.284, 15.291], [4.642, 0.09, 24.347], [1.138, 6.778, 25.883], [6.393, 1.206, 24.065], [8.236, 1.17, 20.588], [4.406, 1.098, 20.423], [8.143, 1.523, 25.882], [2.719, 9.132, 21.72], [1.142, 10.38, 22.298], [4.286, 6.393, 18.144], [1.714, 3.035, 14.751], [1.142, 9.218, 25.82], [4.672, 6.143, 20.094], [8.143, 0.093, 24.348], [7.959, 9.52, 15.659], [4.65, 5.104, 22.131], [6.614, 9.062, 21.661], [2.893, 2.672, 25.457], [0.526, 9.685, 17.584], [9.709, 10.174, 20.086], [2.425, 1.365, 17.311], [5.587, 0.965, 10.74], [6.988, 2.865, 15.559], [4.091, 2.674, 12.378], [2.079, 7.181, 12.425], [1.858, 10.122, 15.561], [4.698, 7.06, 15.794], [2.174, 8.17, 18.613], [6.743, 2.893, 18.048], [1.162, 5.406, 14.159], [4.598, 3.114, 14.6], [8.706, 9.468, 17.965], [8.728, 0.324, 10.37], [2.879, 10.201, 20.035], [8.168, 10.387, 22.26], [2.599, 4.442, 17.696], [0.787, 1.368, 18.98], [1.174, 6.305, 17.818], [3.041, 3.702, 10.425], [9.494, 4.978, 20.007], [8.039, 0.918, 14.298], [8.758, 7.119, 18.696], [1.053, 8.092, 21.057], [6.907, 6.005, 14.905], [8.495, 7.732, 14.248], [4.469, 3.07, 17.044], [8.105, 4.585, 17.329], [3.086, 8.547, 16.517]]}, "structure_after_r2SCAN": {"cell_angstrom": [10.5, 10.5, 31.0], "elements": "O O Si O Si O O O O O Si Si O O O O O O O Si O O Si O O O O O Si O O O O Si O Si O Si O O Si O O O Si O O O Si O Si Si Si Si Si O O O O O O O O O Si Si Si Si O Si O Si Hf O O O Hf Hf O O O O O O Hf Hf O O O O O O O O O O O O O O O Hf Hf O O Hf Hf O O Hf Hf O O O Hf O O Hf Hf Hf O Hf O O O O O Hf O O Hf Hf O Hf O O O O Hf Hf O O Hf Hf O O O O O O O La La La La La La La O O O La La O La O La O O O La O O O", "tags": "000100110111100000111011001101010000010101100100101111111100111110000000112212212121222121111221222222112111122221221122112121122211211112121112111111111111111111111111111111", "positions_angstrom": [[3.497, 2.172, 6.212], [4.709, 10.22, 8.538], [0.591, 2.062, 8.573], [7.605, 2.641, 9.363], [2.102, 1.363, 6.222], [1.678, 7.81, 5.114], [0.734, 2.275, 10.168], [6.552, 2.148, 12.916], [9.574, 1.588, 8.23], [0.234, 1.728, 12.756], [6.869, 4.052, 9.71], [9.075, 5.194, 11.328], [5.655, 3.563, 10.679], [1.025, 2.388, 5.556], [9.637, 4.157, 6.304], [4.038, 8.484, 5.766], [7.383, 0.137, 8.181], [5.687, 0.768, 6.372], [4.33, 8.125, 11.0], [5.542, 2.253, 11.698], [9.999, 6.029, 10.259], [10.448, 8.305, 8.847], [4.488, 0.988, 9.502], [7.606, 5.166, 10.632], [1.365, 6.654, 7.494], [8.922, 6.267, 7.925], [8.367, 8.113, 10.152], [2.272, 7.71, 9.743], [2.509, 8.99, 5.872], [9.652, 3.394, 14.371], [2.26, 10.498, 5.346], [2.438, 9.469, 12.661], [4.19, 7.248, 8.142], [8.236, 1.189, 9.049], [9.948, 6.637, 5.579], [6.011, 10.142, 7.513], [7.526, 5.428, 5.885], [3.814, 7.176, 9.745], [5.747, 3.474, 6.286], [10.325, 0.955, 15.149], [4.978, 2.168, 6.826], [0.39, 8.294, 14.021], [-0.003, 9.003, 11.469], [4.911, 2.234, 8.469], [9.001, 5.64, 6.433], [8.187, 9.445, 12.562], [5.216, 6.1, 6.246], [1.629, 1.094, 7.77], [1.068, 8.513, 12.571], [0.963, 3.523, 7.933], [3.493, 8.159, 12.408], [9.37, 7.152, 9.246], [0.324, 2.261, 14.352], [4.051, 1.324, 17.006], [8.905, 9.367, 11.111], [3.99, 5.666, 10.151], [4.403, 7.881, 13.659], [4.305, 0.844, 15.48], [6.573, 4.87, 8.339], [2.074, 9.091, 7.424], [9.364, 3.59, 11.381], [3.094, 1.392, 10.061], [1.33, 4.038, 12.035], [9.24, 5.841, 12.785], [0.279, 2.877, 11.618], [6.244, 4.941, 6.732], [4.938, 7.596, 6.774], [1.471, 7.997, 8.42], [6.199, 8.6, 7.046], [1.042, 6.544, 5.895], [1.518, 5.007, 5.611], [0.704, 3.779, 6.331], [7.978, 6.126, 20.321], [3.575, 7.385, 20.659], [6.407, 6.193, 23.95], [9.907, 3.67, 23.76], [6.32, 3.419, 21.646], [8.156, 5.078, 24.242], [8.152, 8.957, 25.696], [6.215, 7.194, 20.478], [6.406, 3.668, 23.758], [8.073, 4.954, 22.087], [2.906, 6.192, 23.951], [8.471, 1.188, 18.417], [4.656, 5.078, 24.242], [1.155, -0.17, 24.228], [8.159, 6.518, 25.762], [6.347, 1.92, 20.168], [9.905, 0.949, 23.942], [4.888, 0.752, 18.26], [6.892, 9.864, 19.934], [0.427, 3.533, 17.853], [4.609, 2.271, 21.88], [4.654, 8.958, 25.7], [4.656, 6.517, 25.765], [1.156, 4.386, 22.056], [6.403, 8.921, 23.746], [4.654, 3.704, 25.711], [9.906, 6.195, 23.94], [4.654, 1.262, 25.756], [9.906, 8.924, 23.744], [6.407, 7.667, 25.332], [2.981, 3.564, 21.553], [4.719, 9.913, 21.9], [2.906, 8.918, 23.746], [9.911, 5.271, 17.874], [9.776, 3.695, 21.607], [10.117, 2.035, 20.638], [8.067, 2.448, 21.913], [1.155, 5.078, 24.241], [9.906, 7.666, 25.327], [1.157, 3.704, 25.713], [1.155, 1.261, 25.759], [6.445, 4.635, 19.905], [2.906, 7.667, 25.333], [2.905, 0.945, 23.94], [3.161, 4.584, 19.853], [8.15, 4.468, 15.285], [9.906, 2.411, 25.34], [6.405, 2.41, 25.338], [2.76, 2.038, 20.196], [10.063, 8.925, 21.611], [8.154, 3.704, 25.714], [9.718, 5.809, 15.672], [2.904, 3.668, 23.757], [8.444, 7.663, 21.535], [3.324, 5.164, 15.206], [4.654, -0.171, 24.226], [1.151, 6.517, 25.762], [6.405, 0.945, 23.944], [8.249, 0.961, 20.485], [4.419, 0.867, 20.308], [8.155, 1.262, 25.76], [2.725, 8.897, 21.6], [1.149, 10.135, 22.18], [4.262, 6.261, 18.054], [1.724, 2.95, 14.73], [1.154, 8.956, 25.698], [4.668, 5.92, 19.981], [8.155, -0.168, 24.227], [7.907, 9.404, 15.592], [4.658, 4.862, 22.013], [6.624, 8.837, 21.544], [2.906, 2.411, 25.336], [0.546, 9.544, 17.468], [9.718, 9.971, 19.975], [2.456, 1.275, 17.212], [5.593, 0.954, 10.714], [7.006, 2.762, 15.486], [4.092, 2.645, 12.332], [2.076, 7.159, 12.375], [1.858, 10.034, 15.47], [4.719, 6.949, 15.742], [2.203, 7.987, 18.487], [6.782, 2.732, 17.96], [1.126, 5.344, 14.157], [4.594, 3.06, 14.54], [8.716, 9.284, 17.863], [8.728, 0.319, 10.364], [2.915, 9.959, 19.916], [8.18, 10.164, 22.141], [2.587, 4.253, 17.563], [0.782, 1.185, 18.855], [1.182, 6.136, 17.627], [3.028, 3.694, 10.402], [9.519, 4.802, 19.906], [8.004, 0.826, 14.273], [8.749, 6.955, 18.618], [1.052, 7.878, 20.904], [6.863, 5.905, 14.85], [8.464, 7.646, 14.179], [4.519, 2.927, 16.989], [8.114, 4.457, 17.249], [3.12, 8.474, 16.428]]}, "run_times": ["melt and quench of 2 cells with the learned potential PET-MAD, 64 runs (174 atoms): 2,395 to 6,739 s each on 4 vCPUs (AMD EPYC, Intel Xeon).", "r²SCAN relaxation, 128 runs (174 atoms): 139 to 1,175 s each on 16 vCPUs (AMD EPYC, Intel Xeon).", "HSE06 single point, 4 runs (174 atoms): 492 to 1,382 s each on 16 vCPUs (AMD EPYC, Intel Xeon)."]}